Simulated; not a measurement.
{"formula": "Sr2PtGa7", "space_group": "P-4m2", "property": "plasma frequency and Fermi velocity", "method": {"name": "r²SCAN", "program": "The DFT code and BoltzTraP2 26.3.1", "known_error": "In our tests on 28 metals, its plasma frequencies missed the measured ones by 13% in the median and were mostly too high, most of all in the magnets Fe and FeSn, at 1.7 and 2.6 times the measured."}, "notes": ["BoltzTraP2 interpolated the bands from 1650 irreducible k-points. The sums over the Fermi surface are at 300 K, without spin–orbit coupling. The plasma frequency is Drude's, unscreened. All electrons are taken to have one mean free path λ, which isn't calculated. Correlations that make electrons heavier are left out."], "structure": {"cell": {"a": 4.352, "c": 10.796}, "sites": [["Sr", "2g", 0, 0.5, 0.2457], ["Pt", "1a", 0, 0, 0], ["Ga", "1b", 0.5, 0.5, 0], ["Ga", "1c", 0.5, 0.5, 0.5], ["Ga", "1d", 0, 0, 0.5], ["Ga", "2g", 0, 0.5, 0.6358], ["Ga", "2g", 0, 0.5, 0.8734]], "relaxed_in": "r²SCAN", "starting_structure": "a calculated one from the Alexandria database"}, "values": {"plasma_frequency_eV": 4.97, "rms_fermi_velocity_1e5_m_per_s": 7.99, "resistivity_times_mean_free_path_1e-16_ohm_m2": 16.8, "lowest_plasma_frequency_eV": 3.36, "highest_plasma_frequency_eV": 5.6, "resistivity_times_mean_free_path_along_best_axis_1e-16_ohm_m2": 13.5, "resistivity_times_mean_free_path_along_worst_axis_1e-16_ohm_m2": 33.6}, "ground_state": {"method": "r²SCAN", "program": "dft", "energy_above_hull_meV_per_atom": 47, "magnetic_order": "none"}, "notes_on_the_results": {"notes": ["The plasma frequency is 5.60 eV in the ab plane and 3.36 along c, with a root mean square of 4.97. On their own k-mesh, these sums have 0.30 states per eV and atom at the Fermi level.", "The resistivity times λ is 13.5 × 10⁻¹⁶ Ω m² in the ab plane and 33.6 along c, with a harmonic mean of 16.8."]}, "run_times": {"this_property": ["r²SCAN single point with band energies (10 atoms, 256 k-points, bands at 50 k-points): 30 s on 4 vCPUs (AMD EPYC).", "r²SCAN single point with band energies, 8 runs (10 atoms, 256 k-points): from 15 s (bands at 105 k-points) to 38 s (bands at 1,650 k-points) on 16 vCPUs (AMD EPYC), summing to 3.6 min.", "BoltzTraP2, band interpolation and Boltzmann transport, 5 runs (10 atoms): from 6 s (4 bands, 50 irreducible k-points) to 35 s (5 bands, 1,650 irreducible k-points) on 4 vCPUs (AMD EPYC), summing to 71 s.", "Together these used 65 vCPU-minutes."]}}